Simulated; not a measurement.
{"formula": "Mn2GeSe4", "space_group": "I-4", "property": "magnetic ground state among collinear orders", "method": {"name": "r²SCAN+rVV10", "program": "dft", "known_error": "On insulators without a U in our tests, it told rightly whether a magnet has a net moment or is an antiferromagnet in 124 of 135, missed measured ordered moments by 0.4 μB on average, and gave an order to 9 of 22 that really have none. Its competing phases and elements may have used any of our builds. Put on one zero, their energies agreed within 0.13 meV per atom in nine of ten, but about one magnetic run in fifty ended in another state."}, "notes": ["The moments are spins alone, and a site's is that within a sphere whose radius is about 0.4 of its atom's shortest bond.", "A label such as Mn1 counts that element's sites, in the structure's order.", "Without a U, the gap in r²SCAN+rVV10 of a compound with moments on an open d shell can be several times too narrow."], "caution": "Some of these results are doubtful; see the notes after them.", "values": {"magnetic_order": "ferrimagnetic", "kind_of_order_is_decided_in_this_method": true, "net_moment_μB_per_formula_unit": 0.0, "site_moments_μB": {"Mn1": 4.22, "Mn2": -4.19}, "list_of_orders": [{"order": "the ground state's order (spins opposed in all of the Mn1–Mn2 pairs at 3.96 Å, none of the Mn1–Mn1 pairs at 5.60 Å and none of the Mn2–Mn2 pairs at 5.60 Å)", "energy_meV_per_magnetic_atom": -94}, {"order": "spins opposed in 3/4 of the Mn1–Mn2 pairs at 3.96 Å, half of the Mn1–Mn1 pairs at 5.60 Å and half of the Mn2–Mn2 pairs at 5.60 Å", "energy_meV_per_magnetic_atom": -75}, {"order": "spins opposed in half of the Mn1–Mn2 pairs at 3.96 Å, all of the Mn1–Mn1 pairs at 5.60 Å and none of the Mn2–Mn2 pairs at 5.60 Å", "energy_meV_per_magnetic_atom": -54}, {"order": "parallel spins", "energy_meV_per_magnetic_atom": 0}]}, "structure": {"cell": {"a": 5.575, "c": 11.094}, "sites": [["Mn", "2a", 0, 0, 0], ["Mn", "2c", 0, 0.5, 0.25], ["Ge", "2b", 0, 0, 0.5], ["Se", "8g", 0.2168, 0.2581, 0.6309]], "relaxed_in": "r²SCAN+rVV10", "starting_structure": "a calculated one from the Open Quantum Materials Database"}, "ground_state": {"method": "r²SCAN+rVV10", "program": "dft", "energy_above_hull_meV_per_atom": 22}, "notes_on_the_results": {"notes": ["By their coarse meshes of k-points, the list's energies can be several meV off.", "Another structure of this formula, a measured one (COD 1536321) in space group Pnma, lies 20 meV per atom below the crystal.", "Its opposed Mn moments are equal, as in an antiferromagnet, and it counts as ferrimagnetic only because no symmetry relates their sites. Spins are opposed in all of the Mn1–Mn2 pairs at 3.93 Å and in none of the Mn1–Mn1 pairs at 5.57 Å.", "This is the lowest state found from eight collinear starts. The list's distances and energies, per Mn, are from rougher runs with fewer k-points, on the structure relaxed from parallel spins. With the two compared states relaxed and with the full k-points, this state lies 99 meV per Mn below parallel spins. The list leaves out further states, from −53 up."]}}